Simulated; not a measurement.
{"formula": "Ti8C4O3N", "space_group": "R-3m", "property": "plasma frequency and Fermi velocity", "method": {"name": "r²SCAN", "program": "The DFT code and BoltzTraP2 26.3.1", "known_error": "In our tests on 28 metals, its plasma frequencies missed the measured ones by 13% in the median and were mostly too high, most of all in the magnets Fe and FeSn, at 1.7 and 2.6 times the measured."}, "notes": ["BoltzTraP2 interpolated the bands from 1024 irreducible k-points. The sums over the Fermi surface are at 300 K, without spin–orbit coupling. The plasma frequency is Drude's, unscreened. All electrons are taken to have one mean free path λ, which isn't calculated. Correlations that make electrons heavier are left out."], "structure": {"cell": {"a": 6.051, "c": 15.03}, "sites": [["Ti", "6c", 0, 0, 0.2571], ["Ti", "18h", 0.1628, 0.8372, 0.5885], ["C", "3a", 0, 0, 0], ["C", "9e", 0.5, 0, 0], ["O", "9d", 0.5, 0, 0.5], ["N", "3b", 0, 0, 0.5]], "relaxed_in": "r²SCAN", "starting_structure": "a calculated one from the Alexandria database"}, "values": {"plasma_frequency_eV": 4.67, "rms_fermi_velocity_1e5_m_per_s": 4.78, "resistivity_times_mean_free_path_1e-16_ohm_m2": 11.6, "lowest_plasma_frequency_eV": 3.64, "highest_plasma_frequency_eV": 5.11, "resistivity_times_mean_free_path_along_best_axis_1e-16_ohm_m2": 9.86, "resistivity_times_mean_free_path_along_worst_axis_1e-16_ohm_m2": 17.7}, "ground_state": {"method": "r²SCAN", "program": "dft", "energy_above_hull_meV_per_atom": 5, "magnetic_order": "none"}, "notes_on_the_results": {"notes": ["The plasma frequency is 5.11 eV in the ab plane and 3.64 along c, with a root mean square of 4.67. On their own k-mesh, these sums have 0.36 states per eV and atom at the Fermi level.", "The resistivity times λ is 9.86 × 10⁻¹⁶ Ω m² in the ab plane and 17.7 along c, with a harmonic mean of 11.6."]}, "run_times": {"this_property": ["r²SCAN single point with band energies, 7 runs (16 atoms, 7×7×7 k-mesh): from 7 s (bands at 65 k-points) to 26 s (bands at 1,024 k-points) on 16 vCPUs (AMD EPYC), summing to 98 s.", "BoltzTraP2, band interpolation and Boltzmann transport, 4 runs (16 atoms, 7 bands): from 5 s (65 irreducible k-points) to 10 s (1,024 irreducible k-points) on 4 vCPUs (AMD EPYC), summing to 26 s.", "Together these used 28 vCPU-minutes."]}}